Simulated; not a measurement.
{"formula": "Sr3Ga4Al2", "space_group": "P-6m2", "property": "plasma frequency and Fermi velocity", "method": {"name": "r²SCAN", "program": "The DFT code and BoltzTraP2 26.3.1", "known_error": "In our tests on 28 metals, its plasma frequencies missed the measured ones by 13% in the median and were mostly too high, most of all in the magnets Fe and FeSn, at 1.7 and 2.6 times the measured."}, "notes": ["BoltzTraP2 interpolated the bands from 273 irreducible k-points. The sums over the Fermi surface are at 300 K, without spin–orbit coupling. The plasma frequency is Drude's, unscreened. All electrons are taken to have one mean free path λ, which isn't calculated. Correlations that make electrons heavier are left out."], "values": {"plasma_frequency_eV": 3.52, "rms_fermi_velocity_1e5_m_per_s": 5.41, "resistivity_times_mean_free_path_1e-16_ohm_m2": 23.4, "lowest_plasma_frequency_eV": 2.55, "highest_plasma_frequency_eV": 3.91, "resistivity_times_mean_free_path_along_best_axis_1e-16_ohm_m2": 19.1, "resistivity_times_mean_free_path_along_worst_axis_1e-16_ohm_m2": 42.9}, "structure": {"cell": {"a": 4.373, "c": 28.793}, "sites": [["Sr", "2g", 0, 0, 0.0823], ["Sr", "2g", 0, 0, 0.25], ["Sr", "2g", 0, 0, 0.4146], ["Ga", "1c", "1/3", "2/3", 0], ["Ga", "1e", "2/3", "1/3", 0], ["Ga", "2h", "1/3", "2/3", 0.1661], ["Ga", "2h", "1/3", "2/3", 0.3327], ["Ga", "2i", "2/3", "1/3", 0.332], ["Al", "1d", "1/3", "2/3", 0.5], ["Al", "1f", "2/3", "1/3", 0.5], ["Al", "2i", "2/3", "1/3", 0.1662]], "relaxed_in": "r²SCAN", "starting_structure": "a calculated one from the Alexandria database"}, "ground_state": {"method": "r²SCAN", "program": "dft", "energy_above_hull_meV_per_atom": 13, "magnetic_order": "none"}, "notes_on_the_results": {"notes": ["The plasma frequency is 3.91 eV in the ab plane and 2.55 along c, with a root mean square of 3.52. On their own k-mesh, these sums have 0.43 states per eV and atom at the Fermi level.", "The resistivity times λ is 19.1 × 10⁻¹⁶ Ω m² in the ab plane and 42.9 along c, with a harmonic mean of 23.4."]}, "run_times": {"this_property": ["r²SCAN single point with band energies, 7 runs (18 atoms, 162 k-points): from 18 s (bands at 32 k-points) to 79 s (bands at 320 k-points) on 16 vCPUs (AMD EPYC), summing to 5.9 min.", "BoltzTraP2, band interpolation and Boltzmann transport, 4 runs (18 atoms, 17 bands): from 5 s (54 irreducible k-points) to 9 s (273 irreducible k-points) on 4 vCPUs (AMD EPYC), summing to 25 s.", "Together these used 96 vCPU-minutes."]}}